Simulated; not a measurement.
{"formula": "IrPdAl4", "space_group": "C2/m", "property": "plasma frequency and Fermi velocity", "method": {"name": "r²SCAN", "program": "The DFT code and BoltzTraP2 26.3.1", "known_error": "In our tests on 28 metals, its plasma frequencies missed the measured ones by 13% in the median and were mostly too high, most of all in the magnets Fe and FeSn, at 1.7 and 2.6 times the measured."}, "notes": ["BoltzTraP2 interpolated the bands from 614 irreducible k-points. The sums over the Fermi surface are at 300 K, without spin–orbit coupling. The plasma frequency is Drude's, unscreened. All electrons are taken to have one mean free path λ, which isn't calculated. Correlations that make electrons heavier are left out."], "values": {"plasma_frequency_eV": 4.21, "rms_fermi_velocity_1e5_m_per_s": 7.13, "resistivity_times_mean_free_path_1e-16_ohm_m2": 20.6, "lowest_plasma_frequency_eV": 3.39, "highest_plasma_frequency_eV": 5.22, "resistivity_times_mean_free_path_along_best_axis_1e-16_ohm_m2": 14.6, "resistivity_times_mean_free_path_along_worst_axis_1e-16_ohm_m2": 30.7}, "structure": {"cell": {"a": 8.825, "b": 2.956, "c": 7.224, "beta": 114.11}, "sites": [["Ir", "2a", 0, 0, 0], ["Pd", "2c", 0, 0, 0.5], ["Al", "4i", 0.3367, 0, 0.6726], ["Al", "4i", 0.3383, 0, 0.1649]], "relaxed_in": "r²SCAN", "starting_structure": "a calculated one from the Alexandria database"}, "ground_state": {"method": "r²SCAN", "program": "dft", "energy_above_hull_meV_per_atom": 103, "magnetic_order": "none"}, "notes_on_the_results": {"notes": ["The plasma frequency is 5.22 eV at 13° from c, 3.79 along b and 3.39 at 13° from the normal to the bc plane, with a root mean square of 4.21. On their own k-mesh, these sums have 0.19 states per eV and atom at the Fermi level.", "The resistivity times λ is 14.6 × 10⁻¹⁶ Ω m² at 13° from c, 22.6 along b and 30.7 at 13° from the normal to the bc plane, with a harmonic mean of 20.6."]}, "run_times": {"this_property": ["r²SCAN single point with band energies, 3 runs (6 atoms, 588 k-points): from 7 s (bands at 262 k-points) to 17 s (bands at 614 k-points) on 16 vCPUs (Intel Xeon), summing to 34 s.", "BoltzTraP2, band interpolation and Boltzmann transport, 2 runs (6 atoms, 2 bands): 8 s (262 irreducible k-points) and 8 s (614 irreducible k-points) on 4 vCPUs (AMD EPYC).", "Together these used 10 vCPU-minutes."]}}